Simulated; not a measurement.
{"formula": "Rb3HgF6", "space_group": "P2_1/c", "property": "refractive index and optical absorption", "method": {"name": "r²SCAN by independent particles, moved to HSE06's gap, without excitons, local fields, phonons or spin–orbit coupling", "program": "dft", "known_error": "We have no test on magnets, and in our tests on 54 other crystals with direct gaps over 1.2 eV, it missed the refractive index measured below the gap by 3% on average."}, "notes": ["The onsets share the error of HSE06's gap. We have no test on such magnets, and in our tests on 44 magnetic insulators of 3d metals HSE06 missed the measured gap by 0.7 eV on average.", "The remaining notes are on the crystal's structure and ground state.", "r²SCAN can choose the wrong magnetic order, or give one to a crystal that really has none."], "caution": "Some of these results are doubtful; see the notes after them.", "values": {"refractive_index_at_long_wavelengths": 1.57, "electronic_permittivity": 2.48, "refractive_index_at_589_nm": 1.66, "refractive_index_at_589_nm_by_polarisation": {"along b": 1.6, "perpendicular to the bc plane": 1.65, "along c": 1.71}, "birefringence_at_long_wavelengths": 0.086, "birefringence_at_589_nm": 0.107, "abbe_number": null, "onset_of_direct_absorption_at_1_per_μm_eV": 1.58, "onset_above_band_gap_eV": 0.02, "onset_of_direct_absorption_at_10_per_μm_eV": 2.25, "direct_absorption_at_589_nm_per_μm": 0, "efficiency_of_an_ideal_solar_cell_0.5_μm_thick_by_direct_absorption_percent": 11.7}, "structure": {"cell": {"a": 6.556, "b": 6.898, "c": 11.149, "beta": 125.24}, "sites": [["Rb", "2a", 0, 0, 0], ["Rb", "4e", 0.2231, 0.0535, 0.7474], ["Hg", "2d", 0.5, 0, 0.5], ["F", "4e", 0.2046, 0.1779, 0.462], ["F", "4e", 0.2304, 0.7322, 0.4195], ["F", "4e", 0.3966, 0.0562, 0.2875]], "relaxed_in": "r²SCAN", "starting_structure": "a calculated one from the Alexandria database"}, "ground_state": {"method": "r²SCAN", "program": "dft", "energy_above_hull_meV_per_atom": 0, "magnetic_order": "antiferromagnetic", "kind_of_order_is_decided_in_this_method": false}, "notes_on_the_results": {"notes": ["Every transition is moved up by 1.18 eV, which makes the least direct gap 1.56 eV, as in HSE06. That is also its band gap.", "The transition across r²SCAN's least direct gap is forbidden or nearly so: its Kane energy 2|p|²/m is under 0.01 eV. The first transition at that point whose mean Kane energy is 1 eV or more lies 3.05 eV higher.", "Some polarisation reaches 1 per μm at 1.57 eV, and at 1.75 eV all of them do, a spread of 0.19 eV. The first polarisation lies along b and the last at 25° from c, 90° apart. In between, the strongest absorption falls back to 0.00 per μm, at 1.69 eV.", "Up to 9 eV, the mean ε₂, smoothed by 0.1 eV, has 5 peaks, of which the lowest in energy and the most prominent are 0.21 at 1.8 eV, 1.8 at 3.9 eV, 5.9 at 4.7 eV and 0.86 at 7.7 eV.", "The mean index rises by 0.0695 from 656 to 486 nm, for an Abbe number of 9.5, which doesn't count, since the crystal absorbs at or near those wavelengths.", "Sunlight (AM1.5G) offers 27.1 mA/cm² above the band gap of 1.56 eV, of which a film 500 nm thick on a mirror, with no reflection at its front, absorbs 10.3. With only the radiative loss of a perfect absorber with that gap, a film's efficiency would be 11.7%. That is as uncertain as the absorption near the edge.", "The shift exceeds the gap that it corrects, so the strength of the absorption near the edge is uncertain. Where that absorption is strong, the index is uncertain too, even at long wavelengths. In a magnet one shift for all transitions is crude, and those within an ion's own shell, which colour many such crystals, are missing. If p, d or f levels of Hg form a band edge, spin–orbit coupling mixes them, which can brighten a weak or forbidden transition, though not one that parity forbids, and can shrink the spread between polarisations.", "The remaining notes are on the crystal's structure and ground state.", "The magnetic order is undecided, since the lowest states are too close to rank with confidence.", "The gap depends on the order: in r²SCAN and on the same k-points, another state, with a net moment of 1.0 μB per formula unit, has a gap that is 0.13 eV narrower.", "The ground state's band edges weren't searched for again with spin–orbit coupling, so its gap with that may be too wide.", "In r²SCAN, a gap as narrow as this crystal's is often half the real one, or less."]}, "run_times": {"this_property": ["HSE06 single point with band energies (40 atoms, 12 k-points, bands at 7 k-points, spin-polarised): 1.9 min on 32 vCPUs (Intel Xeon).", "r²SCAN single point with independent-particle optics (40 atoms, 48 k-points, 12-point k-mesh for the optics, 334 bands, k·p interpolation between the k-points, spin-polarised): 54 s on 16 vCPUs (AMD EPYC).", "r²SCAN single point with independent-particle optics (40 atoms, 48 k-points, 1 k-point for the optics, 48 empty bands, spin-polarised): 66 s on 16 vCPUs (Intel Xeon).", "Together these used 92 vCPU-minutes."]}}